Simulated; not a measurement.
{"fragment": "Al(N(CH3)2)F", "formula": "AlC2H6NF", "face": "NiAl(100)", "about": "Part of a network of reactions for the thermal atomic layer deposition of NiAl on itself. The slab was cut from the crystal at rev-vdW-DF2's lattice (a = 2.881 Å), and is 8.6 Å thick, with its lowest 57% of atoms held and Al outermost. In rev-vdW-DF2 its surface energy is 26% above that of the lowest face that was tried, (110), at chemical potentials midway between those of the film's equilibria with its two neighbouring solids. In rev-vdW-DF2's tests of this slab with Cl, CO and an adatom, a finer k-mesh than the energies' moved an energy of adsorption by up to 0.02 eV (1.4%), a wider cell (where the site was the same) by 0.007 eV (0.4%), and more held layers by 0.03 eV (1.9%), where the percentages are of those energies' mean size.", "method": "Plane-wave PAW DFT. rev-vdW-DF2 made the structures and vibrations, from starts that learned potentials proposed, and r²SCAN+rVV10, optB88-vdW and RPBE are single points on those structures. optB88-vdW is close kin to rev-vdW-DF2, so their agreement shows little, and RPBE has no dispersion, so it binds large fragments too weakly. A star marks what is adsorbed. Each fragment is alone in its cell on a clean face, where a film that grows is crowded and rough. Energies are electronic, with no zero-point energy unless they say so. The slab is Al48Ni36, with its lowest 48 atoms held, in a cell of 1.00 nm² by 27.5 Å, with a dipole correction. Its k-mesh is 2×2 shifted for structures and 3×3 shifted for energies, which are extrapolated from a Gaussian smearing of 0.2 eV. Each energy had a search for lower electronic states. rev-vdW-DF2's also tested for a magnet, and the other methods have spin only where it found one. Free molecules and solids were relaxed in rev-vdW-DF2 too, in cells and meshes of their own, and each method has one cutoff for them and the slab. Atoms count as bonded within 1.22 times the sum of their covalent radii plus 0.1 Å, and hollows of different stacking aren't told apart. Wavenumbers are with the slab held still, so by the reduced mass the stretch of a bond to one of its atoms is too low, by up to about half where that atom is much the lighter.", "search": "The learned potential PET-MAD relaxed 112 starts, which were made by docking it at random sites. It then tried 96 changes to the lowest. Another learned potential relaxed 144 more starts. DFT relaxed 3 of the proposed structures.", "known_errors": ["Against 9 binding energies of H, O and small molecules on Ru, Rh and Ir, derived from measurements, the mean absolute error was 0.33 eV (29% of the mean size) in rev-vdW-DF2, 0.49 (43%) in r²SCAN+rVV10, 0.33 (29%) in optB88-vdW and 0.29 (25%) in RPBE. In rev-vdW-DF2, all of them were too strong. RPBE's error is mostly that of NH₃ and two alkanes, which it binds too weakly or not at all. In rev-vdW-DF2, 7 differences between them of over 0.2 eV (0.61 on average) were 25% off, and 100% had the right sign. So rev-vdW-DF2 missed our pass mark (0.2 eV and 25%, with differences under 50% off and 85% right in sign). Trends between faces are barely tested. No measured case had a halogen, a precursor or a large ligand, or was on Mo or a compound.", "In all 26 whole reactions that were checked against tabulated enthalpies (of metal halides, carbonyls and RuO₄), all four methods put the way from the gaseous precursor to the film too far uphill, by a mean 1.6 to 1.9 eV a molecule (47% to 57% of the mean size). Their spread doesn't show this error, and how it's shared among the steps is unknown.", "A random 75 early fragments were searched again, about three times as hard and from another seed. In rev-vdW-DF2 that found a state over 0.1 eV lower (3% of a mean formation energy) in 6 of them, by at most 0.8 eV. The larger ones among them had had about 50 to 65 starts on PET-MAD, where later ones have 112."], "first_starts_that_became_something_else_on_PET-MAD": {"Al(N(CH3)2)* + F*": 1}, "formation_energy_eV": {"reaction": "Al(solid) + 2 CH4(g) + NH3(g) + HF(g) → Al(N(CH3)2)F* + 3 H2(g)", "rev-vdW-DF2": -1.87, "r²SCAN+rVV10": -1.78, "optB88-vdW": -2.15, "RPBE": -0.58, "range": "1.57 eV, 98% of their mean size (0.37 eV without RPBE)", "signs": "agree"}, "in_rev-vdW-DF2": {"bonded": "Al to 4 Al; N to 1 Al", "bonds_to_the_slab_Å": {"Al1–Al(s)": [2.66, 2.8, 2.8, 2.95], "N6–Al(s)": [1.99]}, "own_bonds_Å": {"Al1–N6": 1.99, "C2–N6": 1.49, "N6–C7": 1.49, "Al1–F11": 1.69}, "bader_charge_e": -0.66, "bader_charges_e": {"Al1": 1.15, "C2": 0.28, "N6": -1.51, "C7": 0.27, "F11": -0.89}, "work_function_eV": {"clean": 4.22, "with_it": 4.42}, "largest_move_of_a_slab_atom_Å": 0.15, "poses_and_their_eV_above_it_on_the_structures_mesh": [["Al to 4 Al; N to 1 Al", 0.0], ["Al to 4 Al and 1 Ni; N to 1 Al; F to 1 Al", 0.23], ["Al to 4 Al; F to 1 Al", 0.6]], "structure_Å": "Al1 0.00 0.00 2.02; C2 2.66 -0.69 2.84; H3 3.75 -0.49 2.86; H4 2.49 -1.67 2.37; H5 2.29 -0.73 3.88; N6 1.95 0.38 2.10; C7 2.21 1.65 2.84; H8 3.29 1.87 2.86; H9 1.85 1.55 3.88; H10 1.68 2.48 2.36; F11 -0.43 -0.09 3.64; Al(s) 2.22 0.43 0.13; Al(s) -1.71 -0.35 0.01; Al(s) 0.53 -1.95 0.07; Al(s) -0.26 1.99 0.07"}, "run_times": ["a search for a fragment's poses with the learned potential PET-MAD (95 atoms): 584 s on 16 vCPUs (AMD EPYC).", "relaxations with a learned potential, and not DFT (95 atoms): 34 s on one shared H100.", "rev-vdW-DF2 relaxation of a slab, 4 runs (84 to 95 atoms): 53 to 325 s each on 16 vCPUs (AMD EPYC, Intel Xeon).", "rev-vdW-DF2 single point on a slab, with a search for lower electronic states, 3 runs (84 to 95 atoms): 37 to 921 s each on 16 vCPUs (AMD EPYC, Intel Xeon).", "r²SCAN+rVV10 single point on a slab, with a search for lower electronic states, 2 runs (84 to 95 atoms): 130 to 229 s each on 16 vCPUs (AMD EPYC, Intel Xeon).", "optB88-vdW single point on a slab, with a search for lower electronic states, 2 runs (84 to 95 atoms): 73 to 91 s each on 16 vCPUs (Intel Xeon).", "RPBE single point on a slab, with a search for lower electronic states, 2 runs (84 to 95 atoms): 44 to 132 s each on 16 vCPUs (Intel Xeon).", "rev-vdW-DF2 force constants of an adsorbate by finite differences in the DFT code, 2 runs (95 atoms): 590 to 631 s each on 16 vCPUs (AMD EPYC)."]}